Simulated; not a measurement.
{"material": "amorphous As₃₂Sn₇Te₆₁", "family": "infrared chalcogenide glasses", "design": {"base": "Te", "second": "As", "second_percent": 32, "third": "Sn", "third_percent": 7, "fourth": null, "fourth_percent": 0}, "nominal_atomic_percent": {"As": 32.0, "Sn": 7.0, "Te": 61.0}, "method": "A learned potential (a NEP) cooled 6 melts of about 100 atoms (starting temperature 1200 K) at 0.7 K/ps, under 0.3 GPa, and another, PET-MAD, annealed them. r²SCAN+rVV10 then relaxed each glass's atoms and volume at 0 K. The melts were cooled under a load, which was chosen to bring six trial glasses near their measured densities. So fast a quench leaves more disorder than a real glass has, and the composition may really crystallise or unmix. VASP then calculated the cells in r²SCAN+rVV10 at one k-point, without spin. A cell counts as relaxed if no force is over 0.15 eV/Å. A learned potential proposes how the ions follow a strain or a field, and directions in which it slides are pinned. That can leave one cell's modulus a fifth too high. The moduli are Voigt's averages, an upper bound. Neighbours are counted within 0.4 Å of the sum of their covalent radii but not across four-membered rings, and their means are over the atoms. The mean bond length averages each kind of bond's median. The formation energy is from the elements' crystals and molecules, whose runs had their own cutoff and k-meshes, with no correction. The electrons' responses are plain r²SCAN's. The spectrum is of independent electrons on a finer mesh, with the empty bands raised by HSE06's shift. Tauc's line is fitted where α is 100,000 to 400,000 per cm. The index is at 1550 nm, from that spectrum alone. The index leaves out the defects' absorption, below the Tauc gap or under 0.25 eV in r²SCAN. A nearly gapless cell's index can be a fifth from the others'.", "check_against_measurements": {"summary": "Against measurements on chalcogenide films and glasses, this method's mean error, and its root-mean-square error in a change, were: density 3% low and 4% (32 cases, and 1 with no value); Young's modulus 14% low and 20% (32 cases); index 7% high and 11% (18 cases); dielectric constant κ 4% high and 24% (8 cases, and 2 with no value); Tauc gap 22% low and 29% (27 cases). Over amorphous materials of all sorts, they were 1% high and 2% for 50 bond lengths, and 1% high and 13% for 53 coordination numbers. Between like materials the Tauc gap did no better than predicting no change. There were too few cases to judge dielectric constant κ. No formation energy or thermal conductivity was compared.", "properties": {"density": {"bar": "met", "least_change_taken_as_resolved": "10%"}, "Young's modulus": {"bar": "missed, with an error in a change of 20%, against a bar of 13% and 44% for predicting no change", "least_change_taken_as_resolved": "22%"}, "refractive index": {"bar": "missed, with an error in a change of 11%, against a bar of 3.5% and 22% for predicting no change", "least_change_taken_as_resolved": "13%"}, "mean bond length": {"bar": "missed, with an error in a change of 2.7% among films, against a bar of 2% and 22% for predicting no change", "least_change_taken_as_resolved": "4%"}, "mean coordination number": {"bar": "missed, with an error in a change of 13% (15% among films), against a bar of 10% and 69% for predicting no change", "least_change_taken_as_resolved": "17%"}}, "failed": {"Tauc gap, between like materials": "an error in a change of 29%, against a bar of 9% and 24% for predicting no change"}}, "remarks": ["Tauc's line is fitted to the cells' mean r²SCAN spectrum of independent electrons, raised by that much, where α is 100,000 to 400,000 cm⁻¹."], "density_g_per_cm3": {"mean": 5.575, "standard_error": 0.022, "cells": 6}, "youngs_modulus_gpa": {"mean": 20.743, "standard_error": 0.921, "cells": 6}, "refractive_index": {"mean": 4.834, "standard_error": 0.082, "cells": 4}, "tauc_gap_ev": {"mean": 0.518, "standard_error": 0.052, "cells": 4}, "mean_coordination": {"mean": 2.597, "standard_error": 0.015, "cells": 6}, "mean_bond_length_angstrom": {"mean": 2.741, "standard_error": 0.004, "cells": 6}, "formation_energy_ev_per_atom": {"mean": 0.076, "standard_error": 0.002, "cells": 6}, "reuss_lower_bound_on_youngs_modulus_gpa": 18.809, "neighbours": {"As": {"As": {"number": 1.271, "median_distance_angstrom": 2.499}, "Te": {"number": 1.75, "median_distance_angstrom": 2.658}}, "Sn": {"As": {"number": 0.071, "median_distance_angstrom": 2.757}, "Te": {"number": 3.69, "median_distance_angstrom": 3.01}}, "Te": {"As": {"number": 0.918, "median_distance_angstrom": 2.658}, "Sn": {"number": 0.423, "median_distance_angstrom": 3.01}, "Te": {"number": 0.891, "median_distance_angstrom": 2.837}}}, "spectrum": {"note": "Near and below the gap it includes the defect states that so fast a quench leaves.", "photon_energy_ev": [0.5, 1.0, 1.5, 2.0, 2.5, 3.0, 3.5], "epsilon_2": [7.262, 9.307, 15.304, 18.144, 19.032, 17.405, 14.773]}, "notes_on_the_results": {"remarks": ["Cell 1 gave no response to a field. The electrons didn't reach self-consistency.", "Cell 3 gave no response to a field. Its gap in r²SCAN is under 0.25 eV, which is too narrow for a finite field.", "Cell 4 gave no response to a field. The electrons didn't reach self-consistency.", "HSE06's highest filled and lowest empty levels at Γ, which may be a defect's, lie 0.52, 0.71, 0.40, 0.60 eV apart in the cells. It puts the six levels on each side of the gap 0.27 eV further apart, on average, than r²SCAN does.", "The cells' own indices are 5.035, 4.919, 4.734, 4.665, and those cells' mean density is 5.588 g/cm³.", "These cells' mean spectrum absorbs at the index's wavelength (α is about 60,000 cm⁻¹), so that figure is the real part."]}, "run_times": ["melt and quench on a learned NEP in LAMMPS, and an anneal on PET-MAD-S 1.6, 6 runs (100 atoms): 1,003 to 1,765 s each on 4 vCPUs (AMD EPYC).", "r²SCAN+rVV10 relaxation in VASP, 6 runs (100 atoms): 728 to 1,794 s each on 16 vCPUs (AMD EPYC).", "r²SCAN response to a field in VASP, with no result, 3 runs: 73 to 12,685 s each on 16 vCPUs (AMD EPYC, Intel Xeon).", "r²SCAN+rVV10 elastic constants in VASP, 6 runs (100 atoms): 1,165 to 2,576 s each on 16 vCPUs (AMD EPYC).", "HSE06 levels in VASP, 4 runs (100 atoms): 221 to 476 s each on 16 vCPUs (AMD EPYC).", "r²SCAN optical spectrum in VASP, 4 runs (100 atoms): 683 to 1,313 s each on 16 vCPUs (AMD EPYC).", "r²SCAN response to a field in VASP (100 atoms): 1,717 s on 16 vCPUs (Intel Xeon).", "r²SCAN+rVV10 force constants in VASP (100 atoms): 886 s on 16 vCPUs (AMD EPYC)."]}